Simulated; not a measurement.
{"formula": "ZnGa4As4S", "space_group": "R3m", "property": "surface energy and band edges", "of": {"face": "(1 0 -1 1)", "terminations": ["half a plane of Ga, with As at 0.17 Å, Ga at 0.70 Å and S at 0.86 Å beneath it as cut", "half a plane of Ga, with As at 0.51 Å, Ga at 0.68 Å, As at 1.20 Å and Zn at 1.37 Å beneath it as cut"]}, "method": {"name": "r²SCAN on a slab", "program": "dft"}, "notes": ["The cut leaves half of one plane on each side, and a face that ends in a whole plane can have very different values.", "The cut breaks 9.3 Ga–As (2.43 to 2.47 Å) and 1.5 Zn–S (2.44 Å) bonds per nm², for the two new faces together.", "The slab's two sides differ, so its energy and stress are their means, and any pair of numbers is in the order of the terminations.", "The slab is bare and stoichiometric. A learned potential (PET-OMat) chose its cut."], "caution": "Some of these results are doubtful; see the notes after them.", "values": {"mean_surface_energy_J_per_m2": null, "ionisation_energy_eV": null, "electron_affinity_eV": null}, "structure": {"cell": {"a": 3.977, "c": 48.6}, "sites": [["Zn", "3a", 0, 0, 0], ["Ga", "3a", 0, 0, 0.1994], ["Ga", "3a", 0, 0, 0.3978], ["Ga", "3a", 0, 0, 0.6003], ["Ga", "3a", 0, 0, 0.7985], ["As", "3a", 0, 0, 0.1486], ["As", "3a", 0, 0, 0.5496], ["As", "3a", 0, 0, 0.7477], ["As", "3a", 0, 0, 0.9505], ["S", "3a", 0, 0, 0.3501]], "relaxed_in": "r²SCAN", "starting_structure": "a calculated one, made by putting other elements into a structure from the Materials Project or the Crystallography Open Database and relaxing it with the learned potential PET-OMat", "slab": {"atoms": 100, "thickness_A": 17.2, "surface_cell": {"a": 7.95, "b": 16.36, "gamma": 97.0}}}, "ground_state": {"method": "r²SCAN", "program": "dft", "energy_above_hull_meV_per_atom": 22, "magnetic_order": "none"}, "notes_on_the_results": {"notes": ["As cut, the slab has an electric field inside, from a polar cut or from charge that passes between its sides, and it wasn't relaxed. Another termination of this face needn't have one. Such a field tilts a slab's levels, and makes its energy depend on its thickness. So its figures are unreliable, and none is given as a value.", "The remaining notes are on the crystal's structure and ground state.", "At its size, the gap in r²SCAN is typically 20 to 40% too narrow, by our tests, and can be under half the real one."], "on_the_method": {"known_error": "None applies, since it gives no value."}}, "run_times": {"this_property": ["The learned potential PET-OMat, first guess at the structure, which DFT may not use (10 atoms): 9 s on 4 vCPUs (Intel Xeon).", "The learned potential PET-OMat, screening and relaxations of candidate slabs, 4 runs (at most 128 atoms): from 31 s (1 face) to 3.1 min (14 faces) on 16 vCPUs, summing to 7.0 min.", "r²SCAN relaxation in a fixed cell, 4 runs (cell with vacuum): from 43 s (60 atoms, 3 k-points, 5 steps) to 2.8 min (90 atoms, 6 k-points, 5 steps) on 16 vCPUs (AMD EPYC), summing to 6.5 min.", "r²SCAN single point, 14 runs: from 34 s (60 atoms, 5 k-points, cell with vacuum) to 8.0 min (100 atoms, 28 k-points, cell with vacuum) on 16 vCPUs (AMD EPYC), summing to 42 min.", "r²SCAN single point, 6 runs: from 23 s (10 atoms, 78 k-points) to 74 s (60 atoms, 2 k-points, cell with vacuum) on 4 vCPUs (AMD EPYC), summing to 4.6 min.", "r²SCAN single point with band energies, 2 runs (90 atoms, cell with vacuum): 3.9 min (8 k-points, bands at 15 k-points) and 4.0 min (6 k-points, bands at 17 k-points) on 16 vCPUs (AMD EPYC).", "r²SCAN single point with band energies, 2 runs (10 atoms, bands at 1 k-point): 15 s (49 k-points) and 20 s (100 k-points) on 4 vCPUs (AMD EPYC).", "HSE06 single point with band energies (10 atoms, 100 k-points, bands at 2 k-points): 63 s on 16 vCPUs (AMD EPYC).", "HSE06 single point (60 atoms, 2 k-points, cell with vacuum): 20 min on 16 vCPUs (AMD EPYC).", "HSE06 single point (60 atoms, 5 k-points, cell with vacuum): 31 min on 32 vCPUs (AMD EPYC).", "Together these used 39 vCPU-hours.", "These runs were for 5 cuts of its faces together."]}}